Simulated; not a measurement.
{"material": "PdGa on H-terminated diamond(111)", "family": "contacts to diamond", "design": {"semiconductor": "diamond", "face": "(111)", "contact": "PdGa", "termination": "H"}, "name": "PdGa on H-terminated diamond(111)", "semiconductor": "diamond", "semiconductor_face": "(111)", "contact": "PdGa", "contact_structure": "relaxed from COD 8103055", "contact_space_group": "P2_13", "spin": "none, so any magnetic order is left out", "terminating_element": "H", "segregated_element": null, "method": "Periodic cells of alternating semiconductor and contact, each with two interfaces and its own orientation of the contact, which takes the strain. The learned potential PET-MAD chose each cell's endings and arrangement. Our DFT code then relaxed all but the semiconductor's middle in r²SCAN (PAW, 480 eV). A barrier joins r²SCAN's Fermi level to the bulk's HSE06 band edges through the electrostatic potential in that middle, with spin–orbit coupling in the valence edge. It and the interface energy are means of the cell's two interfaces. The interface energy is against the bulk semiconductor and the strained contact, whose strain energy is the learned potential's, at the chemical potentials given, which are in the middle of any range that is left free, and against the pure element for any added atoms. That with no reservoir has each cell at the potentials that favour it least, of those that the two crystals allow. A relaxation has settled once its forces are under 0.12 eV/Å and the next step promises under 0.03 eV, or once they are under 0.35 eV/Å and two steps have gained under 0.03 eV.", "check_against_measurements": {"summary": "This method failed its comparison with measurements on such contacts. Against published hole barriers of 38 contacts on bare or terminated diamond, it was 0.62 eV off (root mean square), and 0.31 eV too high on average. The difference between two contacts or terminations was 0.66 eV off, which ties with the 0.67 eV of predicting none. Compounds and interface energies are unchecked. That comparison came before terminated faces were made to keep their order, and a rerun of most of those cases was no better. The calculated gap is 5.30 eV, against a measured 5.47 (as quoted by Baumann and Nemanich, Journal of Applied Physics 83, 2072, 1998). So these values are this method's, and aren't known to be a real contact's.", "properties": {}}, "notes": ["every interface is clean and at 0 K; the search lets the outer 3 to 4 Å of each crystal mix, which for a reactive metal can take up most or all of the contact, as that may be only 11 Å thick", "the search is short and can miss the lowest arrangement, and the barriers have no image lowering or band bending", "the k-mesh is shifted to leave out the zone's centre, so states at a band's very edge aren't sampled; a negative barrier means that the Fermi level lies in the band, and its size is rough", "VASP supplied the band edges' small steps from the k-mesh to the true extrema, and the spin–orbit shift", "each face has one terminating atom for each of its outer atoms, and the search favoured arrangements that keep that layer on it under the contact"], "caution": "Some of these results are doubtful; see the notes after them.", "electron_barrier_eV": 4.73, "hole_barrier_eV": 0.57, "hse06_band_gap_eV": 5.3, "interface_energy_J_per_m2": 0.2, "interface_energy_with_no_reservoir_J_per_m2": 0.33, "values_are": "means over the cells", "cells_without_a_result": 0, "barrier_standard_error_eV": 0.08, "barrier_standard_error_is": "from the 0.14 eV by which such a contact's cells usually scatter", "chemical_potentials_against_the_elements_eV": {"C": 0.0, "Pd": -0.66, "Ga": -0.66}, "cells": [{"contact_face": "(111)", "contact_strains_percent": [-4.0, -4.0], "area_angstrom2": 38.4, "formula": "C140H14Ga19Pd20", "electron_barrier_eV": 4.74, "hole_barrier_eV": 0.56, "interface_energy_J_per_m2": 0.19, "rough_electron_barriers_at_the_semiconductors_upper_and_lower_faces_from_the_field_in_its_middle_eV": [4.8, 4.68], "k_mesh": [6, 6, 1], "largest_force_eV_per_angstrom": 0.16, "relaxation_settled": true, "thickest_mixed_layer_angstrom": 0.0, "contact_atoms": 39, "contact_atoms_over_3.6_angstrom_from_the_semiconductors": 35, "structure_from_the_learned_potential": {"lattice_angstrom": [[-1.259, -6.541, 0.0], [5.035, -4.361, 0.0], [-1.301, -0.757, 39.019]], "species": ["Pd", "Pd", "Pd", "Ga", "Pd", "Ga", "Ga", "Ga", "Pd", "Pd", "Pd", "H", "H", "H", "H", "H", "H", "H", "C", "C", "C", "C", "C", "C", "C", "C", "C", "C", "C", "C", "C", "C", "C", "C", "C", "C", "C", "C", "C", "C", "C", "C", "C", "C", "C", "C", "C", "C", "C", "C", "C", "C", "C", "C", "C", "C", "C", "C", "C", "C", "C", "C", "C", "C", "C", "C", "C", "C", "C", "C", "C", "C", "C", "C", "C", "C", "C", "C", "C", "C", "C", "C", "C", "C", "C", "C", "C", "C", "C", "C", "C", "C", "C", "C", "C", "C", "C", "C", "C", "C", "C", "C", "C", "C", "C", "C", "C", "C", "C", "C", "C", "C", "C", "C", "C", "C", "C", "C", "C", "C", "C", "C", "C", "C", "C", "C", "C", "C", "C", "C", "C", "C", "C", "C", "C", "C", "C", "C", "C", "C", "C", "C", "C", "C", "C", "C", "C", "C", "C", "C", "C", "C", "C", "C", "C", "C", "C", "C", "H", "H", "H", "H", "H", "H", "H", "Pd", "Ga", "Ga", "Ga", "Pd", "Pd", "Pd", "Ga", "Pd", "Ga", "Ga", "Ga", "Pd", "Pd", "Pd", "Ga", "Pd", "Ga", "Ga", "Ga", "Pd", "Pd", "Pd", "Ga", "Pd", "Ga", "Ga", "Ga"], "cartesian_positions_angstrom": [[3.695, -4.865, -16.758], [0.243, -7.254, -16.754], [-0.099, -3.067, -16.755], [1.279, -5.064, -15.874], [2.537, -8.699, -15.558], [1.418, -2.272, -14.61], [3.624, -6.581, -14.612], [3.829, -10.7, -14.613], [2.722, -4.321, -13.962], [1.202, -6.683, -13.956], [-0.085, -4.186, -13.961], [2.516, -4.359, -11.614], [0.015, -4.363, -11.614], [1.262, -6.537, -11.614], [3.777, -6.541, -11.599], [-1.25, -6.538, -11.605], [2.527, -8.73, -11.608], [1.267, -2.173, -11.605], [3.781, -6.542, -10.498], [5.038, -4.361, -10.505], [1.262, -2.178, -10.504], [2.519, -8.722, -10.506], [2.525, -4.36, -10.499], [0.004, -4.356, -10.499], [1.263, -6.539, -10.499], [1.266, -3.632, -10.022], [0.002, -5.812, -10.02], [0.004, -1.452, -10.019], [2.523, -5.814, -10.016], [3.778, -7.997, -10.017], [1.262, -7.993, -10.02], [3.783, -3.633, -10.017], [0.003, -1.454, -8.477], [1.265, -3.634, -8.476], [0.002, -5.81, -8.472], [2.519, -5.812, -8.47], [3.781, -7.992, -8.473], [1.262, -7.99, -8.474], [3.779, -3.632, -8.472], [0.006, -2.906, -7.962], [3.781, -5.087, -7.962], [2.521, -2.903, -7.96], [2.522, -7.266, -7.96], [0.001, -7.266, -7.962], [3.777, -9.444, -7.96], [1.262, -5.085, -7.959], [3.777, -5.09, -6.419], [0.003, -2.908, -6.419], [2.52, -7.266, -6.418], [2.52, -2.906, -6.419], [3.781, -9.449, -6.418], [-0.001, -7.267, -6.422], [1.263, -5.088, -6.417], [3.78, -6.543, -5.906], [1.261, -2.179, -5.905], [5.036, -4.361, -5.907], [0.004, -4.361, -5.907], [2.521, -4.359, -5.905], [2.521, -8.721, -5.906], [1.258, -6.543, -5.906], [5.035, -4.36, -4.368], [3.775, -6.54, -4.365], [1.257, -2.176, -4.364], [2.517, -4.359, -4.366], [2.52, -8.72, -4.365], [1.258, -6.54, -4.365], [0.002, -4.359, -4.366], [3.777, -3.634, -3.856], [1.26, -7.993, -3.854], [-0.001, -5.815, -3.853], [3.778, -7.994, -3.851], [2.516, -5.811, -3.854], [1.261, -3.63, -3.853], [-0.002, -1.451, -3.852], [3.777, -3.634, -2.313], [1.259, -7.995, -2.313], [0.0, -5.814, -2.313], [3.777, -7.995, -2.313], [2.518, -5.814, -2.313], [1.259, -3.634, -2.313], [0.0, -1.454, -2.313], [3.777, -9.448, -1.799], [2.518, -7.268, -1.799], [1.259, -5.088, -1.799], [0.0, -2.907, -1.799], [3.777, -5.088, -1.799], [2.518, -2.907, -1.799], [0.0, -7.268, -1.799], [3.777, -9.448, -0.257], [2.518, -7.268, -0.257], [1.259, -5.088, -0.257], [0.0, -2.907, -0.257], [3.777, -5.088, -0.257], [2.518, -2.907, -0.257], [0.0, -7.268, -0.257], [0.0, -4.361, 0.257], [3.777, -6.541, 0.257], [2.518, -4.361, 0.257], [1.259, -2.18, 0.257], [0.0, 0.0, 0.257], [2.518, -8.722, 0.257], [1.259, -6.541, 0.257], [0.0, -4.361, 1.799], [3.777, -6.541, 1.799], [2.518, -4.361, 1.799], [1.259, -2.18, 1.799], [0.0, 0.0, 1.799], [2.518, -8.722, 1.799], [1.259, -6.541, 1.799], [1.259, -3.634, 2.313], [0.0, -1.454, 2.313], [3.777, -3.634, 2.313], [1.259, -7.995, 2.313], [0.0, -5.814, 2.313], [3.777, -7.995, 2.313], [2.518, -5.814, 2.313], [1.266, -3.635, 3.854], [0.008, -1.454, 3.855], [3.784, -3.634, 3.855], [1.267, -7.997, 3.853], [0.009, -5.815, 3.854], [3.784, -7.997, 3.854], [2.526, -5.814, 3.854], [3.785, -5.088, 4.367], [2.525, -7.269, 4.364], [0.01, -7.269, 4.366], [1.267, -5.088, 4.369], [3.785, -9.45, 4.367], [2.525, -2.908, 4.369], [0.006, -2.909, 4.366], [3.786, -5.09, 5.908], [1.268, -5.089, 5.91], [0.011, -7.27, 5.907], [2.528, -2.91, 5.91], [3.789, -9.45, 5.908], [2.529, -7.27, 5.905], [0.009, -2.91, 5.907], [3.787, -6.543, 6.424], [2.528, -4.364, 6.42], [0.011, -4.363, 6.423], [1.268, -2.183, 6.421], [1.27, -6.543, 6.421], [2.529, -8.724, 6.42], [0.01, -0.003, 6.421], [2.529, -4.36, 7.965], [3.79, -6.542, 7.97], [2.528, -8.724, 7.965], [1.27, -2.183, 7.966], [0.01, -4.361, 7.97], [1.27, -6.543, 7.969], [5.047, -4.366, 7.969], [0.009, -5.816, 8.448], [3.789, -3.636, 8.45], [1.269, -7.998, 8.449], [0.014, -1.456, 8.458], [1.269, -3.635, 8.45], [3.785, -7.997, 8.455], [2.53, -5.814, 8.454], [3.792, -3.632, 9.55], [1.264, -7.994, 9.55], [0.016, -1.452, 9.558], [1.273, -3.636, 9.55], [3.78, -8.002, 9.556], [2.531, -5.814, 9.554], [0.008, -5.814, 9.568], [-0.011, -5.814, 11.865], [1.036, -3.624, 12.386], [1.358, -7.821, 12.391], [3.862, -3.821, 12.393], [2.392, -5.591, 13.38], [0.238, -1.47, 13.382], [3.626, -8.201, 13.38], [-0.013, -5.813, 14.369], [2.506, -2.908, 14.674], [2.3, -7.291, 15.371], [0.11, -3.074, 15.371], [3.842, -4.906, 15.371], [3.65, -9.228, 16.367], [-0.152, -7.473, 16.369], [1.491, -5.103, 16.373], [2.502, -2.908, 17.303], [3.761, -6.545, 17.546], [4.801, -4.396, 18.378], [1.38, -6.714, 18.38], [0.058, -4.163, 18.381], [1.125, -1.966, 19.321], [2.369, -4.568, 19.323], [2.744, -8.734, 19.326], [3.758, -6.544, 20.255], [-0.019, -5.819, 20.5], [1.042, -3.672, 21.371], [3.884, -3.791, 21.373], [1.304, -7.816, 21.373]]}, "structure_relaxed_in_r2scan": {"lattice_angstrom": [[-1.259, -6.541, 0.0], [5.035, -4.361, 0.0], [-1.248, -0.744, 39.086]], "species": ["Pd", "Pd", "Pd", "Ga", "Pd", "Ga", "Ga", "Ga", "Pd", "Pd", "Pd", "H", "H", "H", "H", "H", "H", "H", "C", "C", "C", "C", "C", "C", "C", "C", "C", "C", "C", "C", "C", "C", "C", "C", "C", "C", "C", "C", "C", "C", "C", "C", "C", "C", "C", "C", "C", "C", "C", "C", "C", "C", "C", "C", "C", "C", "C", "C", "C", "C", "C", "C", "C", "C", "C", "C", "C", "C", "C", "C", "C", "C", "C", "C", "C", "C", "C", "C", "C", "C", "C", "C", "C", "C", "C", "C", "C", "C", "C", "C", "C", "C", "C", "C", "C", "C", "C", "C", "C", "C", "C", "C", "C", "C", "C", "C", "C", "C", "C", "C", "C", "C", "C", "C", "C", "C", "C", "C", "C", "C", "C", "C", "C", "C", "C", "C", "C", "C", "C", "C", "C", "C", "C", "C", "C", "C", "C", "C", "C", "C", "C", "C", "C", "C", "C", "C", "C", "C", "C", "C", "C", "C", "C", "C", "C", "C", "C", "C", "H", "H", "H", "H", "H", "H", "H", "Pd", "Ga", "Ga", "Ga", "Pd", "Pd", "Pd", "Ga", "Pd", "Ga", "Ga", "Ga", "Pd", "Pd", "Pd", "Ga", "Pd", "Ga", "Ga", "Ga", "Pd", "Pd", "Pd", "Ga", "Pd", "Ga", "Ga", "Ga"], "cartesian_positions_angstrom": [[3.714, -4.865, -16.814], [0.254, -7.285, -16.816], [-0.121, -3.068, -16.825], [1.28, -5.058, -15.918], [2.544, -8.696, -15.585], [1.416, -2.298, -14.688], [3.621, -6.566, -14.645], [3.841, -10.7, -14.661], [2.743, -4.332, -13.991], [1.178, -6.689, -13.988], [-0.092, -4.175, -14.008], [2.523, -4.356, -11.624], [0.008, -4.358, -11.626], [1.257, -6.532, -11.627], [3.785, -6.536, -11.613], [-1.25, -6.532, -11.613], [2.518, -8.715, -11.619], [1.268, -2.182, -11.613], [3.783, -6.537, -10.511], [5.04, -4.355, -10.511], [1.264, -2.175, -10.511], [2.523, -8.717, -10.516], [2.526, -4.354, -10.507], [0.005, -4.354, -10.51], [1.266, -6.536, -10.509], [1.265, -3.629, -10.029], [0.006, -5.809, -10.03], [0.006, -1.448, -10.024], [2.525, -5.81, -10.026], [3.781, -7.99, -10.025], [1.265, -7.991, -10.027], [3.784, -3.628, -10.025], [0.006, -1.448, -8.479], [1.264, -3.629, -8.477], [0.008, -5.809, -8.474], [2.524, -5.809, -8.475], [3.78, -7.99, -8.476], [1.264, -7.988, -8.478], [3.782, -3.627, -8.475], [0.004, -2.901, -7.966], [3.784, -5.083, -7.962], [2.521, -2.901, -7.964], [2.522, -7.263, -7.965], [0.004, -7.264, -7.965], [3.784, -9.442, -7.962], [1.267, -5.082, -7.963], [3.782, -5.084, -6.419], [0.003, -2.906, -6.424], [2.52, -7.265, -6.422], [2.52, -2.905, -6.421], [3.781, -9.448, -6.42], [0.002, -7.266, -6.422], [1.261, -5.086, -6.42], [3.78, -6.539, -5.911], [1.26, -2.178, -5.91], [5.04, -4.359, -5.908], [0.002, -4.358, -5.911], [2.522, -4.36, -5.909], [2.522, -8.72, -5.911], [1.26, -6.541, -5.91], [5.036, -4.357, -4.369], [3.778, -6.539, -4.368], [1.258, -2.177, -4.367], [2.518, -4.356, -4.368], [2.518, -8.717, -4.369], [1.258, -6.537, -4.369], [0.0, -4.356, -4.369], [3.778, -3.63, -3.856], [1.26, -7.991, -3.855], [-0.0, -5.811, -3.854], [3.776, -7.993, -3.852], [2.517, -5.81, -3.855], [1.26, -3.631, -3.854], [0.0, -1.448, -3.853], [3.777, -3.634, -2.313], [1.259, -7.995, -2.313], [0.0, -5.814, -2.313], [3.777, -7.995, -2.313], [2.518, -5.814, -2.313], [1.259, -3.634, -2.313], [0.0, -1.454, -2.313], [3.777, -9.448, -1.799], [2.518, -7.268, -1.799], [1.259, -5.088, -1.799], [0.0, -2.907, -1.799], [3.777, -5.088, -1.799], [2.518, -2.907, -1.799], [0.0, -7.268, -1.799], [3.777, -9.448, -0.257], [2.518, -7.268, -0.257], [1.259, -5.088, -0.257], [0.0, -2.907, -0.257], [3.777, -5.088, -0.257], [2.518, -2.907, -0.257], [0.0, -7.268, -0.257], [0.0, -4.361, 0.257], [3.777, -6.541, 0.257], [2.518, -4.361, 0.257], [1.259, -2.18, 0.257], [0.0, 0.0, 0.257], [2.518, -8.722, 0.257], [1.259, -6.541, 0.257], [0.0, -4.361, 1.799], [3.777, -6.541, 1.799], [2.518, -4.361, 1.799], [1.259, -2.18, 1.799], [0.0, 0.0, 1.799], [2.518, -8.722, 1.799], [1.259, -6.541, 1.799], [1.259, -3.634, 2.313], [0.0, -1.454, 2.313], [3.777, -3.634, 2.313], [1.259, -7.995, 2.313], [0.0, -5.814, 2.313], [3.777, -7.995, 2.313], [2.518, -5.814, 2.313], [1.261, -3.634, 3.853], [0.003, -1.454, 3.856], [3.78, -3.634, 3.855], [1.262, -7.994, 3.854], [0.002, -5.815, 3.854], [3.78, -7.995, 3.854], [2.521, -5.815, 3.856], [3.78, -5.086, 4.369], [2.521, -7.269, 4.368], [0.004, -7.268, 4.367], [1.26, -5.087, 4.367], [3.78, -9.448, 4.367], [2.52, -2.907, 4.365], [0.002, -2.909, 4.368], [3.785, -5.089, 5.911], [1.267, -5.089, 5.91], [0.01, -7.27, 5.909], [2.527, -2.91, 5.907], [3.786, -9.45, 5.909], [2.527, -7.269, 5.912], [0.008, -2.91, 5.911], [3.786, -6.542, 6.423], [2.526, -4.362, 6.421], [0.009, -4.363, 6.422], [1.268, -2.184, 6.42], [1.267, -6.542, 6.422], [2.525, -8.724, 6.419], [0.01, -0.002, 6.421], [2.527, -4.362, 7.97], [3.788, -6.544, 7.971], [2.528, -8.725, 7.968], [1.268, -2.182, 7.968], [0.009, -4.363, 7.973], [1.269, -6.546, 7.974], [5.044, -4.364, 7.973], [0.009, -5.817, 8.453], [3.786, -3.636, 8.452], [1.269, -8.001, 8.452], [0.011, -1.456, 8.457], [1.268, -3.634, 8.452], [3.785, -7.998, 8.46], [2.528, -5.817, 8.461], [3.787, -3.635, 9.556], [1.266, -7.998, 9.555], [0.013, -1.456, 9.559], [1.27, -3.636, 9.555], [3.787, -8.0, 9.562], [2.524, -5.815, 9.564], [0.004, -5.816, 9.576], [-0.047, -5.8, 11.845], [1.027, -3.633, 12.423], [1.345, -7.791, 12.419], [3.834, -3.821, 12.365], [2.361, -5.578, 13.358], [0.221, -1.474, 13.353], [3.602, -8.232, 13.393], [-0.044, -5.845, 14.377], [2.493, -2.884, 14.715], [2.312, -7.252, 15.362], [0.086, -3.053, 15.38], [3.845, -4.882, 15.372], [3.639, -9.197, 16.373], [-0.15, -7.476, 16.38], [1.485, -5.087, 16.351], [2.495, -2.912, 17.332], [3.794, -6.509, 17.559], [4.837, -4.366, 18.394], [1.403, -6.697, 18.36], [0.068, -4.145, 18.399], [1.153, -1.934, 19.332], [2.367, -4.564, 19.331], [2.763, -8.722, 19.323], [3.778, -6.519, 20.239], [0.024, -5.799, 20.561], [1.109, -3.667, 21.379], [3.937, -3.793, 21.352], [1.351, -7.797, 21.362]]}}, {"contact_face": "(111)", "contact_strains_percent": [-4.0, -4.0], "area_angstrom2": 38.4, "formula": "C154H14Ga19Pd20", "electron_barrier_eV": 4.73, "hole_barrier_eV": 0.57, "interface_energy_J_per_m2": 0.2, "k_mesh": [6, 6, 1], "largest_force_eV_per_angstrom": 0.238, "relaxation_settled": true, "thickest_mixed_layer_angstrom": 0.0, "contact_atoms": 39, "contact_atoms_over_3.6_angstrom_from_the_semiconductors": 35, "structure_from_the_learned_potential": {"lattice_angstrom": [[-1.259, 6.541, 0.0], [-5.035, -4.361, 0.0], [-0.018, 2.828, 41.075]], "species": ["Pd", "Pd", "Pd", "Ga", "Pd", "Ga", "Ga", "Ga", "Pd", "Pd", "Pd", "H", "H", "H", "H", "H", "H", "H", "C", "C", "C", "C", "C", "C", "C", "C", "C", "C", "C", "C", "C", "C", "C", "C", "C", "C", "C", "C", "C", "C", "C", "C", "C", "C", "C", "C", "C", "C", "C", "C", "C", "C", "C", "C", "C", "C", "C", "C", "C", "C", "C", "C", "C", "C", "C", "C", "C", "C", "C", "C", "C", "C", "C", "C", "C", "C", "C", "C", "C", "C", "C", "C", "C", "C", "C", "C", "C", "C", "C", "C", "C", "C", "C", "C", "C", "C", "C", "C", "C", "C", "C", "C", "C", "C", "C", "C", "C", "C", "C", "C", "C", "C", "C", "C", "C", "C", "C", "C", "C", "C", "C", "C", "C", "C", "C", "C", "C", "C", "C", "C", "C", "C", "C", "C", "C", "C", "C", "C", "C", "C", "C", "C", "C", "C", "C", "C", "C", "C", "C", "C", "C", "C", "C", "C", "C", "C", "C", "C", "C", "C", "C", "C", "C", "C", "C", "C", "C", "C", "C", "C", "C", "C", "H", "H", "H", "H", "H", "H", "H", "Pd", "Ga", "Ga", "Ga", "Pd", "Pd", "Pd", "Ga", "Pd", "Ga", "Ga", "Ga", "Pd", "Pd", "Pd", "Ga", "Pd", "Ga", "Ga", "Ga", "Pd", "Pd", "Pd", "Ga", "Pd", "Ga", "Ga", "Ga"], "cartesian_positions_angstrom": [[-1.747, -0.557, -16.775], [-0.904, 4.064, -16.774], [-3.619, 3.204, -16.775], [-3.768, 0.78, -15.895], [-5.028, -2.852, -15.572], [-1.475, 5.682, -14.624], [-1.933, 2.885, -14.626], [-2.867, -1.86, -14.623], [-2.18, 0.464, -13.976], [-4.288, 2.317, -13.981], [-4.841, -0.434, -13.975], [-3.777, 2.178, -11.613], [-5.03, 0.002, -11.62], [-2.516, 0.006, -11.616], [-2.509, 4.362, -11.61], [-5.034, -4.357, -11.604], [-3.776, -2.18, -11.607], [-1.26, 2.184, -11.606], [-2.515, 4.362, -10.507], [0.002, 0.003, -10.503], [-3.777, 2.184, -10.5], [-2.517, 0.002, -10.503], [-5.036, 0.0, -10.507], [-3.776, -2.179, -10.505], [-1.258, 2.181, -10.504], [-3.777, 0.728, -10.023], [-1.258, 5.09, -10.021], [-2.516, -1.453, -10.022], [-2.515, 2.909, -10.026], [-5.035, -1.452, -10.023], [-5.034, 2.91, -10.019], [-1.258, 0.728, -10.022], [-1.256, 5.091, -8.478], [-3.775, 0.728, -8.477], [-2.516, -1.453, -8.478], [-5.032, -1.452, -8.481], [-2.516, 2.91, -8.483], [-1.258, 0.728, -8.48], [-5.034, 2.908, -8.476], [-1.258, -0.724, -7.964], [-3.774, 3.633, -7.962], [-5.033, 1.455, -7.962], [-3.775, -0.726, -7.962], [-2.515, 1.457, -7.965], [-1.256, 3.635, -7.967], [-5.035, -2.905, -7.966], [-5.038, 1.456, -6.422], [-3.779, 3.634, -6.419], [-1.261, -0.727, -6.42], [-3.776, -0.725, -6.42], [-2.518, 1.456, -6.421], [-1.262, 3.633, -6.423], [-5.038, -2.905, -6.423], [-1.26, 6.543, -5.906], [-5.037, 0.002, -5.907], [-3.779, 2.179, -5.903], [-3.779, -2.178, -5.905], [-2.519, 0.002, -5.904], [-1.26, 2.181, -5.905], [-2.519, 4.361, -5.903], [-5.036, -0.002, -4.366], [-3.776, 2.177, -4.363], [-5.034, -4.362, -4.365], [-3.775, -2.183, -4.366], [-2.518, -0.0, -4.364], [-1.257, 2.18, -4.366], [-2.517, 4.362, -4.364], [-5.034, -1.455, -3.854], [-1.258, 5.087, -3.853], [-3.777, 0.724, -3.854], [-5.034, 2.905, -3.854], [-1.258, 0.726, -3.855], [-2.517, 2.907, -3.854], [-2.518, -1.454, -3.852], [-5.036, -1.454, -2.313], [-1.259, 5.088, -2.313], [-3.777, 0.727, -2.313], [-5.036, 2.907, -2.313], [-1.259, 0.727, -2.313], [-2.518, 2.907, -2.313], [-2.518, -1.454, -2.313], [-3.777, -0.727, -1.799], [-5.036, 1.454, -1.799], [-2.518, 1.454, -1.799], [-3.777, 3.634, -1.799], [-5.036, -2.907, -1.799], [-1.259, 3.634, -1.799], [-1.259, -0.727, -1.799], [-3.777, -0.727, -0.257], [-5.036, 1.454, -0.257], [-2.518, 1.454, -0.257], [-3.777, 3.634, -0.257], [-5.036, -2.907, -0.257], [-1.259, 3.634, -0.257], [-1.259, -0.727, -0.257], [-2.518, 0.0, 0.257], [-3.777, 2.18, 0.257], [-1.259, 2.18, 0.257], [-2.518, 4.361, 0.257], [-3.777, -2.18, 0.257], [-5.036, 0.0, 0.257], [-1.259, 6.541, 0.257], [-2.518, 0.0, 1.799], [-3.777, 2.18, 1.799], [-1.259, 2.18, 1.799], [-2.518, 4.361, 1.799], [-3.777, -2.18, 1.799], [-5.036, 0.0, 1.799], [-1.259, 6.541, 1.799], [-1.259, 0.727, 2.313], [-2.518, 2.907, 2.313], [-5.036, -1.454, 2.313], [-1.259, 5.088, 2.313], [-2.518, -1.454, 2.313], [-3.777, 0.727, 2.313], [-5.036, 2.907, 2.313], [-1.261, 0.721, 3.853], [-2.518, 2.904, 3.854], [-5.035, -1.456, 3.855], [-1.258, 5.083, 3.856], [-2.519, -1.458, 3.854], [-3.776, 0.72, 3.855], [-5.035, 2.903, 3.852], [-3.777, 3.63, 4.37], [-1.26, 3.63, 4.365], [-1.259, -0.732, 4.364], [-2.518, 1.452, 4.362], [-5.034, 1.45, 4.368], [-3.776, -0.732, 4.37], [-5.037, -2.911, 4.368], [-1.261, 3.63, 5.904], [-1.257, -0.729, 5.905], [-3.778, 3.629, 5.908], [-2.517, 1.451, 5.902], [-3.776, -0.728, 5.909], [-5.036, 1.452, 5.907], [-5.037, -2.91, 5.908], [-2.519, 4.357, 6.418], [-2.517, -0.002, 6.419], [-3.776, 2.176, 6.424], [-3.778, -2.184, 6.422], [-5.037, -0.003, 6.421], [-1.257, 2.179, 6.422], [-6.293, 2.18, 6.418], [-2.52, 4.356, 7.96], [-3.78, -2.186, 7.966], [-2.518, -0.002, 7.959], [-5.036, -0.005, 7.965], [-3.779, 2.178, 7.965], [-5.039, -4.368, 7.959], [-1.262, 2.177, 7.965], [-3.777, 0.723, 8.478], [-5.04, 2.899, 8.476], [-2.519, -1.457, 8.476], [-1.262, 5.082, 8.473], [-2.52, 2.904, 8.476], [-5.038, -1.458, 8.477], [-1.258, 0.722, 8.48], [-3.778, 0.722, 10.02], [-1.259, 5.085, 10.014], [-2.516, -1.454, 10.02], [-5.034, -1.457, 10.018], [-5.038, 2.9, 10.02], [-1.259, 0.725, 10.021], [-2.52, 2.903, 10.021], [-3.777, -0.73, 10.501], [-3.781, 3.632, 10.495], [-5.037, 1.447, 10.5], [-5.036, -2.91, 10.502], [-1.258, 3.631, 10.499], [-2.519, 1.448, 10.504], [-1.256, -0.729, 10.503], [-3.783, -0.727, 11.603], [-5.032, 1.45, 11.602], [-5.04, -2.909, 11.603], [-1.261, 3.63, 11.6], [-2.525, 1.459, 11.604], [-1.249, -0.74, 11.603], [-3.778, 3.632, 11.616], [-3.778, 3.614, 13.903], [-1.599, 4.684, 14.428], [-3.945, 1.191, 14.433], [-4.534, -1.577, 14.439], [-4.672, -4.028, 15.416], [-2.398, -0.511, 15.416], [-1.752, 2.3, 15.416], [-3.78, 3.615, 16.406], [-5.04, -0.021, 16.711], [-1.99, 5.693, 17.407], [-5.223, -2.418, 17.409], [-2.876, 1.022, 17.41], [-3.014, -1.336, 18.406], [-2.158, 3.244, 18.408], [-4.916, 2.394, 18.406], [-5.041, -0.021, 19.34], [-1.266, 0.705, 19.583], [-3.242, 2.045, 20.416], [-2.699, 4.866, 20.418], [-4.155, -2.614, 20.418], [-5.539, 1.569, 21.36], [-3.418, -0.386, 21.362], [-1.138, 3.116, 21.361], [-1.266, 0.704, 22.291], [-3.787, 3.612, 22.538], [-4.501, -1.57, 23.409], [-3.979, 1.223, 23.411], [-1.623, 4.639, 23.412]]}, "structure_relaxed_in_r2scan": {"lattice_angstrom": [[-1.259, 6.541, 0.0], [-5.035, -4.361, 0.0], [0.015, 2.814, 41.167]], "species": ["Pd", "Pd", "Pd", "Ga", "Pd", "Ga", "Ga", "Ga", "Pd", "Pd", "Pd", "H", "H", "H", "H", "H", "H", "H", "C", "C", "C", "C", "C", "C", "C", "C", "C", "C", "C", "C", "C", "C", "C", "C", "C", "C", "C", "C", "C", "C", "C", "C", "C", "C", "C", "C", "C", "C", "C", "C", "C", "C", "C", "C", "C", "C", "C", "C", "C", "C", "C", "C", "C", "C", "C", "C", "C", "C", "C", "C", "C", "C", "C", "C", "C", "C", "C", "C", "C", "C", "C", "C", "C", "C", "C", "C", "C", "C", "C", "C", "C", "C", "C", "C", "C", "C", "C", "C", "C", "C", "C", "C", "C", "C", "C", "C", "C", "C", "C", "C", "C", "C", "C", "C", "C", "C", "C", "C", "C", "C", "C", "C", "C", "C", "C", "C", "C", "C", "C", "C", "C", "C", "C", "C", "C", "C", "C", "C", "C", "C", "C", "C", "C", "C", "C", "C", "C", "C", "C", "C", "C", "C", "C", "C", "C", "C", "C", "C", "C", "C", "C", "C", "C", "C", "C", "C", "C", "C", "C", "C", "C", "C", "H", "H", "H", "H", "H", "H", "H", "Pd", "Ga", "Ga", "Ga", "Pd", "Pd", "Pd", "Ga", "Pd", "Ga", "Ga", "Ga", "Pd", "Pd", "Pd", "Ga", "Pd", "Ga", "Ga", "Ga", "Pd", "Pd", "Pd", "Ga", "Pd", "Ga", "Ga", "Ga"], "cartesian_positions_angstrom": [[-1.731, -0.568, -16.832], [-0.911, 4.031, -16.836], [-3.634, 3.217, -16.844], [-3.763, 0.786, -15.937], [-5.02, -2.855, -15.602], [-1.464, 5.672, -14.68], [-1.95, 2.868, -14.707], [-2.858, -1.848, -14.659], [-2.166, 0.447, -14.011], [-4.291, 2.328, -14.028], [-4.856, -0.43, -14.008], [-3.783, 2.177, -11.622], [-5.031, -0.001, -11.623], [-2.525, 0.008, -11.622], [-2.525, 4.36, -11.608], [-5.04, -4.355, -11.618], [-3.778, -2.175, -11.618], [-1.262, 2.177, -11.618], [-2.522, 4.36, -10.506], [-0.007, 0.004, -10.515], [-3.785, 2.18, -10.509], [-2.521, 0.0, -10.509], [-5.039, 0.001, -10.509], [-3.781, -2.18, -10.515], [-1.262, 2.183, -10.514], [-3.78, 0.725, -10.031], [-1.261, 5.088, -10.028], [-2.522, -1.453, -10.025], [-2.524, 2.906, -10.028], [-5.038, -1.45, -10.026], [-5.041, 2.908, -10.025], [-1.265, 0.731, -10.025], [-1.263, 5.086, -8.477], [-3.78, 0.729, -8.477], [-2.517, -1.454, -8.476], [-5.038, -1.45, -8.477], [-2.521, 2.91, -8.477], [-1.264, 0.727, -8.477], [-5.037, 2.907, -8.478], [-1.26, -0.726, -7.963], [-3.78, 3.634, -7.963], [-5.039, 1.455, -7.968], [-3.775, -0.726, -7.97], [-2.52, 1.455, -7.964], [-1.261, 3.633, -7.964], [-5.038, -2.906, -7.968], [-5.04, 1.453, -6.424], [-3.779, 3.635, -6.42], [-1.262, -0.726, -6.42], [-3.775, -0.728, -6.426], [-2.518, 1.457, -6.422], [-1.258, 3.634, -6.422], [-5.038, -2.908, -6.424], [-1.262, 6.542, -5.908], [-5.034, -0.002, -5.912], [-3.779, 2.179, -5.911], [-3.78, -2.181, -5.909], [-2.519, 0.003, -5.91], [-1.258, 2.181, -5.908], [-2.518, 4.359, -5.909], [-5.035, 0.0, -4.37], [-3.78, 2.183, -4.368], [-5.036, -4.363, -4.365], [-3.774, -2.179, -4.366], [-2.518, 0.0, -4.368], [-1.258, 2.181, -4.366], [-2.518, 4.359, -4.366], [-5.034, -1.454, -3.854], [-1.259, 5.084, -3.854], [-3.776, 0.728, -3.854], [-5.037, 2.908, -3.853], [-1.259, 0.727, -3.854], [-2.518, 2.905, -3.854], [-2.515, -1.452, -3.855], [-5.036, -1.454, -2.313], [-1.259, 5.088, -2.313], [-3.777, 0.727, -2.313], [-5.036, 2.907, -2.313], [-1.259, 0.727, -2.313], [-2.518, 2.907, -2.313], [-2.518, -1.454, -2.313], [-3.777, -0.727, -1.799], [-5.036, 1.454, -1.799], [-2.518, 1.454, -1.799], [-3.777, 3.634, -1.799], [-5.036, -2.907, -1.799], [-1.259, 3.634, -1.799], [-1.259, -0.727, -1.799], [-3.777, -0.727, -0.257], [-5.036, 1.454, -0.257], [-2.518, 1.454, -0.257], [-3.777, 3.634, -0.257], [-5.036, -2.907, -0.257], [-1.259, 3.634, -0.257], [-1.259, -0.727, -0.257], [-2.518, 0.0, 0.257], [-3.777, 2.18, 0.257], [-1.259, 2.18, 0.257], [-2.518, 4.361, 0.257], [-3.777, -2.18, 0.257], [-5.036, 0.0, 0.257], [-1.259, 6.541, 0.257], [-2.518, 0.0, 1.799], [-3.777, 2.18, 1.799], [-1.259, 2.18, 1.799], [-2.518, 4.361, 1.799], [-3.777, -2.18, 1.799], [-5.036, 0.0, 1.799], [-1.259, 6.541, 1.799], [-1.259, 0.727, 2.313], [-2.518, 2.907, 2.313], [-5.036, -1.454, 2.313], [-1.259, 5.088, 2.313], [-2.518, -1.454, 2.313], [-3.777, 0.727, 2.313], [-5.036, 2.907, 2.313], [-1.256, 0.728, 3.853], [-2.518, 2.907, 3.852], [-5.032, -1.456, 3.853], [-1.257, 5.087, 3.853], [-2.515, -1.454, 3.851], [-3.775, 0.727, 3.854], [-5.034, 2.905, 3.853], [-3.776, 3.634, 4.363], [-1.256, 3.631, 4.363], [-1.259, -0.726, 4.366], [-2.515, 1.454, 4.368], [-5.034, 1.454, 4.368], [-3.774, -0.728, 4.365], [-5.032, -2.909, 4.367], [-1.256, 3.634, 5.905], [-1.255, -0.728, 5.908], [-3.775, 3.633, 5.907], [-2.516, 1.456, 5.909], [-3.774, -0.725, 5.907], [-5.034, 1.451, 5.909], [-5.033, -2.907, 5.91], [-2.513, 4.362, 6.419], [-2.514, 0.002, 6.421], [-3.776, 2.178, 6.422], [-3.774, -2.177, 6.423], [-5.033, -0.001, 6.421], [-1.257, 2.183, 6.423], [-6.292, 2.18, 6.423], [-2.52, 4.363, 7.963], [-3.775, -2.179, 7.966], [-2.514, -0.001, 7.966], [-5.033, 0.002, 7.962], [-3.777, 2.18, 7.965], [-5.036, -4.361, 7.965], [-1.263, 2.183, 7.966], [-3.773, 0.726, 8.477], [-5.034, 2.908, 8.477], [-2.518, -1.454, 8.478], [-1.257, 5.086, 8.478], [-2.52, 2.911, 8.479], [-5.037, -1.454, 8.478], [-1.257, 0.73, 8.478], [-3.77, 0.727, 10.025], [-1.256, 5.091, 10.026], [-2.518, -1.45, 10.028], [-5.034, -1.452, 10.025], [-5.034, 2.905, 10.027], [-1.255, 0.727, 10.024], [-2.515, 2.908, 10.03], [-3.776, -0.725, 10.514], [-3.776, 3.637, 10.506], [-5.031, 1.452, 10.516], [-5.031, -2.905, 10.51], [-1.257, 3.638, 10.513], [-2.512, 1.454, 10.515], [-1.256, -0.726, 10.516], [-3.774, -0.721, 11.618], [-5.036, 1.453, 11.619], [-5.028, -2.911, 11.613], [-1.259, 3.638, 11.617], [-2.512, 1.456, 11.618], [-1.258, -0.726, 11.619], [-3.78, 3.641, 11.629], [-3.818, 3.654, 13.905], [-1.633, 4.693, 14.483], [-3.956, 1.229, 14.481], [-4.579, -1.55, 14.424], [-4.708, -4.013, 15.414], [-2.455, -0.514, 15.454], [-1.787, 2.338, 15.419], [-3.841, 3.616, 16.438], [-5.051, 0.013, 16.777], [-2.012, 5.73, 17.44], [-5.224, -2.393, 17.433], [-2.859, 1.053, 17.422], [-3.02, -1.296, 18.436], [-2.169, 3.267, 18.411], [-4.932, 2.4, 18.441], [-5.066, -0.011, 19.394], [-1.233, 0.719, 19.62], [-3.228, 2.05, 20.42], [-2.697, 4.881, 20.461], [-4.122, -2.604, 20.456], [-5.512, 1.587, 21.395], [-3.411, -0.382, 21.384], [-1.151, 3.129, 21.393], [-1.251, 0.721, 22.3], [-3.753, 3.608, 22.624], [-4.473, -1.598, 23.412], [-3.945, 1.217, 23.423], [-1.581, 4.611, 23.442]]}}, {"contact_face": "(111)", "contact_strains_percent": [-4.0, -4.0], "area_angstrom2": 38.4, "formula": "C154H14Ga19Pd20", "electron_barrier_eV": 4.72, "hole_barrier_eV": 0.57, "interface_energy_J_per_m2": 0.2, "k_mesh": [6, 6, 1], "largest_force_eV_per_angstrom": 0.241, "relaxation_settled": true, "thickest_mixed_layer_angstrom": 0.0, "contact_atoms": 39, "contact_atoms_over_3.6_angstrom_from_the_semiconductors": 35, "structure_from_the_learned_potential": {"lattice_angstrom": [[-1.259, 6.541, 0.0], [-5.035, -4.361, 0.0], [-1.276, 2.116, 41.076]], "species": ["Pd", "Pd", "Pd", "Ga", "Pd", "Ga", "Ga", "Ga", "Pd", "Pd", "Pd", "H", "H", "H", "H", "H", "H", "H", "C", "C", "C", "C", "C", "C", "C", "C", "C", "C", "C", "C", "C", "C", "C", "C", "C", "C", "C", "C", "C", "C", "C", "C", "C", "C", "C", "C", "C", "C", "C", "C", "C", "C", "C", "C", "C", "C", "C", "C", "C", "C", "C", "C", "C", "C", "C", "C", "C", "C", "C", "C", "C", "C", "C", "C", "C", "C", "C", "C", "C", "C", "C", "C", "C", "C", "C", "C", "C", "C", "C", "C", "C", "C", "C", "C", "C", "C", "C", "C", "C", "C", "C", "C", "C", "C", "C", "C", "C", "C", "C", "C", "C", "C", "C", "C", "C", "C", "C", "C", "C", "C", "C", "C", "C", "C", "C", "C", "C", "C", "C", "C", "C", "C", "C", "C", "C", "C", "C", "C", "C", "C", "C", "C", "C", "C", "C", "C", "C", "C", "C", "C", "C", "C", "C", "C", "C", "C", "C", "C", "C", "C", "C", "C", "C", "C", "C", "C", "C", "C", "C", "C", "C", "C", "H", "H", "H", "H", "H", "H", "H", "Pd", "Ga", "Ga", "Ga", "Pd", "Pd", "Pd", "Ga", "Pd", "Ga", "Ga", "Ga", "Pd", "Pd", "Pd", "Ga", "Pd", "Ga", "Ga", "Ga", "Pd", "Pd", "Pd", "Ga", "Pd", "Ga", "Ga", "Ga"], "cartesian_positions_angstrom": [[-4.527, 2.838, -16.776], [-5.368, -1.783, -16.776], [-2.654, -0.926, -16.774], [-2.506, 1.492, -15.896], [-1.244, 5.127, -15.573], [-4.8, -3.407, -14.627], [-3.408, 4.138, -14.624], [-4.339, -0.61, -14.623], [-1.433, 2.712, -13.984], [-1.984, -0.039, -13.976], [-4.092, 1.813, -13.979], [-1.258, 2.167, -11.623], [-2.521, -0.003, -11.617], [-3.766, 2.172, -11.625], [-3.779, -2.19, -11.622], [-5.043, -0.002, -11.614], [-2.52, 4.356, -11.616], [-6.293, 2.179, -11.611], [-3.774, -2.185, -10.52], [-1.257, 2.179, -10.512], [-2.514, -0.003, -10.505], [-5.037, -0.002, -10.513], [-3.778, 2.174, -10.512], [-2.517, 4.354, -10.514], [-1.258, 6.537, -10.51], [-5.034, 2.904, -10.027], [-2.518, 2.901, -10.026], [-1.256, 0.726, -10.026], [-3.776, 0.722, -10.026], [-2.515, -1.458, -10.027], [-5.032, -1.457, -10.028], [-1.259, 5.084, -10.023], [-1.258, 0.73, -8.479], [-2.515, -1.454, -8.482], [-5.036, 2.909, -8.482], [-3.776, 0.73, -8.48], [-5.031, -1.45, -8.483], [-2.518, 2.908, -8.481], [-1.26, 5.091, -8.48], [-2.516, 1.456, -7.968], [-5.034, -2.904, -7.971], [-1.26, -0.724, -7.967], [-3.773, -0.723, -7.968], [-5.035, 1.456, -7.968], [-1.258, 3.637, -7.97], [-3.777, 3.634, -7.968], [-3.774, -0.725, -6.424], [-1.258, 3.636, -6.425], [-5.036, -2.908, -6.427], [-1.258, -0.728, -6.423], [-5.036, 1.453, -6.424], [-2.518, 1.451, -6.425], [-3.775, 3.632, -6.426], [-2.516, -0.0, -5.908], [-5.034, -0.0, -5.91], [-1.259, 6.541, -5.911], [-2.518, 4.359, -5.909], [-1.259, 2.182, -5.914], [-3.777, -2.181, -5.915], [-3.776, 2.179, -5.911], [-2.516, 0.003, -4.367], [-5.037, 0.004, -4.37], [-6.296, 2.184, -4.372], [-2.518, 4.361, -4.369], [-1.257, 2.186, -4.372], [-3.779, 2.182, -4.371], [-3.776, -2.177, -4.373], [-5.033, -1.45, -3.856], [-1.261, 5.091, -3.856], [-3.777, 0.729, -3.856], [-5.037, 2.912, -3.856], [-1.258, 0.733, -3.855], [-2.519, 2.907, -3.856], [-2.518, -1.453, -3.856], [-5.036, -1.454, -2.313], [-1.259, 5.088, -2.313], [-3.777, 0.727, -2.313], [-5.036, 2.907, -2.313], [-1.259, 0.727, -2.313], [-2.518, 2.907, -2.313], [-2.518, -1.454, -2.313], [-3.777, -0.727, -1.799], [-5.036, 1.454, -1.799], [-2.518, 1.454, -1.799], [-3.777, 3.634, -1.799], [-5.036, -2.907, -1.799], [-1.259, 3.634, -1.799], [-1.259, -0.727, -1.799], [-3.777, -0.727, -0.257], [-5.036, 1.454, -0.257], [-2.518, 1.454, -0.257], [-3.777, 3.634, -0.257], [-5.036, -2.907, -0.257], [-1.259, 3.634, -0.257], [-1.259, -0.727, -0.257], [-2.518, 0.0, 0.257], [-3.777, 2.18, 0.257], [-1.259, 2.18, 0.257], [-2.518, 4.361, 0.257], [-3.777, -2.18, 0.257], [-5.036, 0.0, 0.257], [-1.259, 6.541, 0.257], [-2.518, 0.0, 1.799], [-3.777, 2.18, 1.799], [-1.259, 2.18, 1.799], [-2.518, 4.361, 1.799], [-3.777, -2.18, 1.799], [-5.036, 0.0, 1.799], [-1.259, 6.541, 1.799], [-1.259, 0.727, 2.313], [-2.518, 2.907, 2.313], [-5.036, -1.454, 2.313], [-1.259, 5.088, 2.313], [-2.518, -1.454, 2.313], [-3.777, 0.727, 2.313], [-5.036, 2.907, 2.313], [-1.26, 0.724, 3.855], [-2.516, 2.905, 3.856], [-5.037, -1.454, 3.858], [-1.26, 5.086, 3.857], [-2.52, -1.456, 3.854], [-3.775, 0.725, 3.856], [-5.039, 2.906, 3.856], [-3.777, 3.631, 4.369], [-1.261, -0.73, 4.368], [-5.035, 1.452, 4.366], [-5.039, -2.908, 4.369], [-3.779, -0.729, 4.368], [-2.518, 1.452, 4.369], [-1.259, 3.633, 4.369], [-1.258, -0.724, 5.908], [-3.776, 3.636, 5.908], [-5.034, 1.457, 5.905], [-5.036, -2.905, 5.91], [-3.776, -0.727, 5.909], [-2.517, 1.455, 5.91], [-1.259, 3.637, 5.909], [-2.519, 4.363, 6.419], [-5.033, -4.358, 6.417], [-3.777, 2.183, 6.419], [-1.259, 2.183, 6.421], [-5.034, 0.004, 6.42], [-2.518, 0.0, 6.42], [-3.776, -2.181, 6.42], [-2.518, 4.362, 7.963], [-5.035, -0.001, 7.964], [-3.776, 2.178, 7.963], [-1.259, 2.181, 7.964], [-5.038, -4.363, 7.962], [-3.78, -2.183, 7.963], [-2.52, -0.002, 7.962], [-2.521, -1.456, 8.474], [-5.037, 2.904, 8.474], [-2.518, 2.908, 8.475], [-1.259, 5.086, 8.477], [-5.036, -1.454, 8.478], [-3.776, 0.725, 8.479], [-1.262, 0.725, 8.475], [-2.513, -1.45, 10.021], [-5.034, 2.91, 10.021], [-1.252, 5.092, 10.02], [-1.254, 0.73, 10.019], [-3.772, 0.729, 10.022], [-5.031, -1.45, 10.021], [-2.511, 2.91, 10.021], [-3.773, -0.724, 10.509], [-3.772, 3.635, 10.498], [-5.033, -2.903, 10.504], [-5.03, 1.457, 10.506], [-2.512, 1.456, 10.501], [-1.252, -0.723, 10.503], [-1.253, 3.638, 10.507], [-3.775, -0.726, 11.61], [-5.03, -2.9, 11.605], [-2.506, 1.458, 11.602], [-5.021, 1.457, 11.606], [-1.257, -0.729, 11.603], [-1.257, 3.643, 11.607], [-3.772, 3.632, 11.619], [-3.775, 3.617, 13.906], [-2.353, -0.503, 14.432], [-1.762, 2.261, 14.436], [-4.697, -3.991, 14.437], [-4.548, -1.608, 15.417], [-3.9, 1.202, 15.418], [-1.624, 4.718, 15.419], [-3.776, 3.618, 16.408], [-1.258, 0.71, 16.713], [-1.079, 3.106, 17.41], [-3.423, -0.332, 17.41], [-5.57, 1.532, 17.411], [-4.142, -2.553, 18.407], [-3.289, 2.027, 18.407], [-2.644, 4.836, 18.411], [-1.261, 0.708, 19.341], [-5.036, -0.02, 19.585], [-4.865, 2.362, 20.417], [-2.148, 3.301, 20.42], [-3.063, -1.362, 20.422], [-2.886, 1.074, 21.361], [-2.026, 5.66, 21.361], [-5.168, -2.431, 21.364], [-5.038, -0.022, 22.291], [-3.779, 3.612, 22.539], [-2.329, -0.54, 23.409], [-4.683, -3.957, 23.412], [-1.809, 2.25, 23.414]]}, "structure_relaxed_in_r2scan": {"lattice_angstrom": [[-1.259, 6.541, 0.0], [-5.035, -4.361, 0.0], [-1.312, 2.154, 41.142]], "species": ["Pd", "Pd", "Pd", "Ga", "Pd", "Ga", "Ga", "Ga", "Pd", "Pd", "Pd", "H", "H", "H", "H", "H", "H", "H", "C", "C", "C", "C", "C", "C", "C", "C", "C", "C", "C", "C", "C", "C", "C", "C", "C", "C", "C", "C", "C", "C", "C", "C", "C", "C", "C", "C", "C", "C", "C", "C", "C", "C", "C", "C", "C", "C", "C", "C", "C", "C", "C", "C", "C", "C", "C", "C", "C", "C", "C", "C", "C", "C", "C", "C", "C", "C", "C", "C", "C", "C", "C", "C", "C", "C", "C", "C", "C", "C", "C", "C", "C", "C", "C", "C", "C", "C", "C", "C", "C", "C", "C", "C", "C", "C", "C", "C", "C", "C", "C", "C", "C", "C", "C", "C", "C", "C", "C", "C", "C", "C", "C", "C", "C", "C", "C", "C", "C", "C", "C", "C", "C", "C", "C", "C", "C", "C", "C", "C", "C", "C", "C", "C", "C", "C", "C", "C", "C", "C", "C", "C", "C", "C", "C", "C", "C", "C", "C", "C", "C", "C", "C", "C", "C", "C", "C", "C", "C", "C", "C", "C", "C", "C", "H", "H", "H", "H", "H", "H", "H", "Pd", "Ga", "Ga", "Ga", "Pd", "Pd", "Pd", "Ga", "Pd", "Ga", "Ga", "Ga", "Pd", "Pd", "Pd", "Ga", "Pd", "Ga", "Ga", "Ga", "Pd", "Pd", "Pd", "Ga", "Pd", "Ga", "Ga", "Ga"], "cartesian_positions_angstrom": [[-4.535, 2.835, -16.819], [-5.356, -1.764, -16.822], [-2.634, -0.95, -16.831], [-2.504, 1.481, -15.923], [-1.247, 5.122, -15.59], [-4.804, -3.406, -14.668], [-3.41, 4.114, -14.65], [-4.317, -0.601, -14.696], [-1.412, 2.697, -13.995], [-1.976, -0.063, -14.013], [-4.102, 1.82, -13.995], [-1.266, 2.183, -11.62], [-2.514, 0.003, -11.63], [-3.785, 2.178, -11.62], [-3.776, -2.179, -11.616], [-5.031, 0.005, -11.612], [-2.522, 4.356, -11.615], [-6.299, 2.18, -11.612], [-3.781, -2.178, -10.514], [-1.26, 2.18, -10.505], [-2.52, -0.002, -10.515], [-5.032, 0.002, -10.508], [-3.778, 2.184, -10.504], [-2.523, 4.361, -10.511], [-1.264, 6.541, -10.509], [-5.04, 2.908, -10.027], [-2.516, 2.908, -10.025], [-1.265, 0.724, -10.028], [-3.773, 0.73, -10.028], [-2.521, -1.452, -10.024], [-5.04, -1.451, -10.022], [-1.261, 5.085, -10.025], [-1.258, 0.727, -8.476], [-2.52, -1.456, -8.475], [-5.037, 2.904, -8.477], [-3.781, 0.725, -8.477], [-5.038, -1.454, -8.474], [-2.518, 2.904, -8.474], [-1.261, 5.087, -8.478], [-2.52, 1.449, -7.967], [-5.035, -2.907, -7.963], [-1.261, -0.728, -7.966], [-3.778, -0.728, -7.964], [-5.039, 1.451, -7.963], [-1.26, 3.634, -7.967], [-3.777, 3.63, -7.964], [-3.78, -0.731, -6.421], [-1.26, 3.632, -6.425], [-5.036, -2.906, -6.419], [-1.261, -0.727, -6.421], [-5.035, 1.452, -6.418], [-2.517, 1.455, -6.421], [-3.776, 3.635, -6.42], [-2.521, -0.0, -5.913], [-5.038, -0.003, -5.909], [-1.259, 6.54, -5.909], [-2.515, 4.36, -5.909], [-1.259, 2.181, -5.907], [-3.777, -2.183, -5.906], [-3.776, 2.181, -5.908], [-2.522, 0.001, -4.372], [-5.036, 0.0, -4.368], [-6.294, 2.179, -4.367], [-2.52, 4.363, -4.367], [-1.261, 2.178, -4.367], [-3.774, 2.183, -4.367], [-3.779, -2.182, -4.365], [-5.038, -1.454, -3.856], [-1.259, 5.086, -3.856], [-3.778, 0.729, -3.855], [-5.034, 2.905, -3.855], [-1.261, 0.723, -3.856], [-2.516, 2.91, -3.855], [-2.52, -1.452, -3.855], [-5.036, -1.454, -2.313], [-1.259, 5.088, -2.313], [-3.777, 0.727, -2.313], [-5.036, 2.907, -2.313], [-1.259, 0.727, -2.313], [-2.518, 2.907, -2.313], [-2.518, -1.454, -2.313], [-3.777, -0.727, -1.799], [-5.036, 1.454, -1.799], [-2.518, 1.454, -1.799], [-3.777, 3.634, -1.799], [-5.036, -2.907, -1.799], [-1.259, 3.634, -1.799], [-1.259, -0.727, -1.799], [-3.777, -0.727, -0.257], [-5.036, 1.454, -0.257], [-2.518, 1.454, -0.257], [-3.777, 3.634, -0.257], [-5.036, -2.907, -0.257], [-1.259, 3.634, -0.257], [-1.259, -0.727, -0.257], [-2.518, 0.0, 0.257], [-3.777, 2.18, 0.257], [-1.259, 2.18, 0.257], [-2.518, 4.361, 0.257], [-3.777, -2.18, 0.257], [-5.036, 0.0, 0.257], [-1.259, 6.541, 0.257], [-2.518, 0.0, 1.799], [-3.777, 2.18, 1.799], [-1.259, 2.18, 1.799], [-2.518, 4.361, 1.799], [-3.777, -2.18, 1.799], [-5.036, 0.0, 1.799], [-1.259, 6.541, 1.799], [-1.259, 0.727, 2.313], [-2.518, 2.907, 2.313], [-5.036, -1.454, 2.313], [-1.259, 5.088, 2.313], [-2.518, -1.454, 2.313], [-3.777, 0.727, 2.313], [-5.036, 2.907, 2.313], [-1.26, 0.727, 3.854], [-2.52, 2.909, 3.854], [-5.036, -1.454, 3.854], [-1.26, 5.086, 3.854], [-2.516, -1.452, 3.856], [-3.778, 0.726, 3.854], [-5.037, 2.905, 3.856], [-3.779, 3.634, 4.368], [-1.257, -0.726, 4.369], [-5.037, 1.451, 4.37], [-5.036, -2.907, 4.369], [-3.777, -0.728, 4.369], [-2.519, 1.454, 4.366], [-1.26, 3.633, 4.37], [-1.26, -0.729, 5.91], [-3.778, 3.632, 5.909], [-5.035, 1.453, 5.911], [-5.036, -2.908, 5.91], [-3.775, -0.728, 5.91], [-2.518, 1.455, 5.907], [-1.259, 3.635, 5.912], [-2.519, 4.359, 6.425], [-5.037, -4.362, 6.424], [-3.776, 2.179, 6.426], [-1.26, 2.181, 6.425], [-5.033, -0.002, 6.426], [-2.517, 0.002, 6.424], [-3.777, -2.182, 6.423], [-2.514, 4.36, 7.968], [-5.035, 0.0, 7.969], [-3.776, 2.179, 7.969], [-1.256, 2.182, 7.97], [-5.032, -4.36, 7.968], [-3.772, -2.18, 7.966], [-2.514, -0.001, 7.969], [-2.514, -1.456, 8.479], [-5.032, 2.909, 8.48], [-2.518, 2.907, 8.479], [-1.257, 5.089, 8.483], [-5.03, -1.454, 8.481], [-3.774, 0.725, 8.479], [-1.256, 0.728, 8.48], [-2.514, -1.452, 10.029], [-5.034, 2.905, 10.031], [-1.257, 5.086, 10.029], [-1.26, 0.726, 10.027], [-3.776, 0.725, 10.025], [-5.038, -1.456, 10.028], [-2.514, 2.905, 10.029], [-3.777, -0.729, 10.511], [-3.773, 3.633, 10.51], [-5.035, -2.91, 10.512], [-5.034, 1.451, 10.516], [-2.519, 1.451, 10.514], [-1.254, -0.726, 10.516], [-1.259, 3.633, 10.519], [-3.776, -0.732, 11.614], [-5.034, -2.911, 11.615], [-2.517, 1.451, 11.616], [-5.032, 1.453, 11.619], [-1.254, -0.727, 11.619], [-1.26, 3.635, 11.622], [-3.774, 3.632, 11.633], [-3.752, 3.586, 13.895], [-2.355, -0.53, 14.47], [-1.731, 2.25, 14.416], [-4.678, -3.994, 14.474], [-4.522, -1.64, 15.409], [-3.856, 1.212, 15.444], [-1.603, 4.712, 15.404], [-3.727, 3.623, 16.428], [-1.258, 0.685, 16.765], [-1.084, 3.09, 17.422], [-3.45, -0.356, 17.412], [-5.556, 1.509, 17.43], [-4.139, -2.569, 18.401], [-3.289, 1.994, 18.424], [-2.635, 4.838, 18.43], [-1.243, 0.708, 19.382], [-5.074, -0.023, 19.608], [-4.868, 2.356, 20.449], [-2.184, 3.299, 20.444], [-3.08, -1.355, 20.41], [-2.896, 1.077, 21.373], [-2.053, 5.65, 21.382], [-5.156, -2.434, 21.381], [-5.056, -0.026, 22.289], [-3.811, 3.628, 22.611], [-2.359, -0.523, 23.411], [-4.724, -3.917, 23.429], [-1.832, 2.292, 23.401]]}}], "notes_on_the_results": {"notes": ["at hole barriers under 0.59 eV the Fermi level is inside r²SCAN's own valence band, whose holes may hold the barrier up", "the search could add or remove atoms at the chemical potentials given, as if from a reservoir, and the interface energy includes what that gained; had the two crystals been their only source, with pure elements left over, the same cells would give 0.33 J/m², or less if those elements reacted in turn"]}, "run_times": ["structure search with the learned potential PET-MAD, 3 runs (193 to 207 atoms): 1,359 to 1,937 s each on 16 vCPUs (AMD EPYC).", "r²SCAN relaxation in our DFT code, 3 runs (193 to 207 atoms): 250 to 586 s each on 16 vCPUs (AMD EPYC, Intel Xeon).", "r²SCAN single point in our DFT code, 3 runs (193 to 207 atoms): 897 to 1,855 s each on 16 vCPUs (AMD EPYC)."]}